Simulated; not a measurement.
{"formula": "CaZnMn(AsO4)2(OH)·H2O", "space_group": "P1", "property": "relaxed structure and formation energy", "method": {"name": "r²SCAN+U (U = 1.7 eV on Mn)", "program": "dft", "known_error": "On oxides and halides with a U in our tests, it missed measured formation enthalpies by 0.03 eV per atom and volumes by 1% on average. Its competing phases and elements may have used any of our builds. Put on one zero, their energies agreed within 0.13 meV per atom in nine of ten, but about one magnetic run in fifty ended in another state."}, "notes": ["A learned potential took the relaxation's first steps, and DFT finished it. No distortion of lower symmetry was looked for, except any that an order of spins or orbitals brings, so the crystal may be unstable against one.", "The hull is built from a list of measured and predicted phases of these elements, in the same method. Most of those were relaxed by a learned potential and then loosely by DFT, which in a few left the potential's cell as it was.", "The energies of the metals with a U, and of O₂, F₂ and Cl₂, each have a shift that is fitted to measured formation enthalpies.", "A label such as H1 counts that element's sites, in the structure's order.", "Our list of phases has no other structure of this formula, so none was compared.", "The relaxed crystal is itself among the listed phases, one from the Materials Project.", "Its gap is called direct or indirect in the zone of the magnetic cell, which is twice as large as the crystal's primitive cell and folds its bands.", "In our tests on oxides, the gap in r²SCAN with a U missed measured ones by 0.5 eV on average, and was about as often too wide as too narrow.", "r²SCAN+U can choose the wrong magnetic order, or give one to a crystal that really has none."], "caution": "Some of these results are doubtful; see the notes after them.", "structure": {"cell": {"a": 5.473, "b": 5.531, "c": 7.312, "alpha": 111.13, "beta": 96.38, "gamma": 109.9}, "sites": [["Ca", "1a", -0.0009, 0.0002, 0.0003], ["Zn", "1a", 0.9977, 0.9851, 0.496], ["Mn", "1a", 0.5043, 0.4986, 0.4979], ["H", "1a", 0.0303, 0.4926, 0.5209], ["H", "1a", 0.2088, 0.544, 0.7463], ["H", "1a", 0.79, 0.4553, 0.2649], ["As", "1a", 0.4136, 0.7882, 0.2006], ["As", "1a", 0.5855, 0.2093, 0.798], ["O", "1a", 0.1698, 0.4427, 0.5906], ["O", "1a", 0.2458, 0.7051, 0.967], ["O", "1a", 0.2481, 0.0768, 0.762], ["O", "1a", 0.3096, 0.032, 0.3489], ["O", "1a", 0.3202, 0.4947, 0.2532], ["O", "1a", 0.6779, 0.5044, 0.747], ["O", "1a", 0.6841, 0.9643, 0.6454], ["O", "1a", 0.7504, 0.923, 0.2373], ["O", "1a", 0.7532, 0.2909, 0.0303], ["O", "1a", 0.8296, 0.5547, 0.4167]], "relaxed_in": "r²SCAN+U (U = 1.7 eV on Mn)", "before_relaxation": {"source": "a calculated one from the Materials Project", "space_group": "P1", "cell": {"a": 5.558, "b": 5.621, "c": 7.405, "alpha": 111.26, "beta": 96.5, "gamma": 109.56}, "sites": [["Ca", "1a", 0, 0, 0], ["Zn", "1a", 0.9986, 0.9843, 0.4957], ["Mn", "1a", 0.5047, 0.4986, 0.4983], ["H", "1a", 0.0285, 0.4928, 0.5191], ["H", "1a", 0.2088, 0.5452, 0.7456], ["H", "1a", 0.7918, 0.4534, 0.265], ["As", "1a", 0.4163, 0.7898, 0.2011], ["As", "1a", 0.5846, 0.2071, 0.7974], ["O", "1a", 0.1695, 0.4439, 0.5902], ["O", "1a", 0.2452, 0.7084, 0.967], ["O", "1a", 0.2467, 0.077, 0.7631], ["O", "1a", 0.3132, 0.0364, 0.3513], ["O", "1a", 0.3227, 0.494, 0.2521], ["O", "1a", 0.6775, 0.5044, 0.7483], ["O", "1a", 0.6829, 0.9596, 0.6434], ["O", "1a", 0.7535, 0.922, 0.2359], ["O", "1a", 0.7551, 0.287, 0.0305], ["O", "1a", 0.8323, 0.5532, 0.4169]]}}, "values": {"formation_energy_eV_per_atom": -1.789, "energy_above_hull_meV_per_atom": 0, "band_gap_eV": 1.89, "gap_is_direct": false, "least_direct_gap_eV": 1.94, "density_g_per_cm3": 4.2, "volume_Å3_per_atom": 10.39, "magnetic_order": "antiferromagnetic", "kind_of_order_is_decided_in_this_method": true, "net_moment_μB_per_formula_unit": 0.0, "dimensions_of_bonding": 3, "is_polar": true, "nearest_neighbours_Å": {"H–O": 1.0, "As–O": 1.66, "Mn–O": 1.9, "Zn–O": 2.03, "Ca–O": 2.39}, "neighbours": {"Ca": "8 O at 2.39 to 2.85 Å", "Zn": "6 O at 2.03 to 2.18 Å [ZnO₆ octahedron, angles 79 to 103°]", "Mn": "6 O at 1.90 to 2.20 Å [MnO₆ octahedron, uneven bonds, angles 81 to 99°]", "H1 and H2": "1 O at 1.03 to 1.04 Å, facing 1 O at 1.47 to 1.49 Å (O–H···O 174 to 178°)", "H3": "1 O at 1.00 Å, facing 1 O at 1.58 Å (O–H···O 174°)", "As1 and As2": "4 O at 1.66 to 1.73 Å [AsO₄ tetrahedron, angles 102 to 113°]", "O1": "2 H at 1.03 and 1.04 Å (110° apart), 1 Mn at 1.99 Å and 1 Zn at 2.18 Å (Mn–O–Zn 101°)", "O2 and O9": "1 H at 1.49 to 1.58 Å (bonded to another atom), 1 As at 1.66 Å and 1 Ca at 2.39 to 2.42 Å", "O3 and O8": "1 As at 1.68 to 1.69 Å, 1 Zn at 2.03 to 2.04 Å (As–O–Zn 120 to 121°) and 1 Ca at 2.39 to 2.40 Å", "O4 and O7": "1 As at 1.71 Å, 1 Zn at 2.11 to 2.13 Å, 1 Mn at 2.19 to 2.20 Å and 1 Ca at 2.82 to 2.85 Å", "O5 and O6": "1 As at 1.72 to 1.73 Å, 1 Mn at 1.94 Å (As–O–Mn 123°) and 1 Ca at 2.52 Å", "O10": "1 H at 1.00 Å, 1 Mn at 1.90 Å and 1 Zn at 2.06 Å (Mn–O–Zn 103°)"}, "shortest_distances_of_other_pairs_Å": {"Zn–Mn": 3.1, "Ca–Zn": 3.66, "Ca–Mn": 3.72}, "lowest_mixture_of_other_formulas": [{"formula": "MnAsO4·H2O", "space_group": "C2/c", "share_of_atoms": 0.5, "formation_energy_eV_per_atom": -1.519}, {"formula": "CaZn(AsO4)(OH)", "space_group": "P2_12_12_1", "share_of_atoms": 0.5, "formation_energy_eV_per_atom": -2.051, "structure_is_from": "the Materials Project"}], "energy_above_that_mixture_meV_per_atom": -4}, "notes_on_the_results": {"notes": ["Through its 8 O, Ca shares edges with 2 Zn, 2 Mn and 2 As, and corners with 4 As. Through its 6 O, Zn shares edges with 2 Ca and 2 Mn, and corners with 4 As. Through its 6 O, Mn shares edges with 2 Ca and 2 Zn, and corners with 4 As. Through its 4 O, each As shares an edge with 1 Ca, and corners with 2 Ca, 2 Zn and 2 Mn.", "The formation energy is relative to fcc Ca, hcp Zn, Mn's fitted energy, H₂ molecules, black As (not its usual form) and O₂'s fitted energy.", "Occupations of the d shells' natural orbitals, out of 1 for each spin, with U = 1.7 eV on Mn: Mn, majority 1.00 × 2, 0.99, 0.98, 0.44 and minority 0.24, 0.14, 0.08, 0.05 × 2.", "The electrons with a U may settle in several states, and this is the lowest that a search found in this cell."]}, "run_times": {"relaxation_and_ground_state": ["The learned potential PET-OMat, first guess at the structure, which DFT may not use (18 atoms): 12 s on 4 vCPUs (AMD EPYC).", "r²SCAN+U single point, 19 runs (spin-polarised): from 6 s (18 atoms, 60 k-points, light settings) to 67 s (18 atoms, 245 k-points) on 16 vCPUs, summing to 8.8 min.", "r²SCAN+U search for the lowest filling of the orbitals, 2 runs (spin-polarised, light settings): 29 s (18 atoms, 18 k-points) and 71 s (36 atoms, 8 k-points) on 4 vCPUs (Intel Xeon).", "r²SCAN+U relaxation (18 atoms, 60 k-points, spin-polarised, 8 steps): 30 s on 16 vCPUs (Intel Xeon).", "r²SCAN+U single point with band energies, 2 runs (36 atoms, 120 k-points, spin-polarised): 2.5 min (bands at 37 k-points) and 4.1 min (bands at 114 k-points) on 16 vCPUs (Intel Xeon).", "Together these used 4.4 vCPU-hours."]}}